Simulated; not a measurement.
{"formula": "Hg3O(AsO4)", "space_group": "P2_1/c", "property": "Bader charges", "method": {"name": "r²SCAN, with Bader's analysis of the density", "program": "our DFT code", "known_error": "In our tests on over 100 crystals, our DFT code's and VASP's mean charges of an element differed by 0.01 e in the median, and by about 0.3 e at most, in perchlorates, where our DFT code's match a calculation with all the electrons."}, "notes": ["Sites are numbered by element in the order of the structure's list, and are given only where an element's atoms differ by 0.05 e or more.", "A Bader charge is not an oxidation state: in a salt it's usually smaller, and in an alloy it also counts how the atoms share the space.", "Our own script averages the atoms' charges, and gives any maximum of the density on a bond between two like atoms of a non-metal or metalloid to those atoms.", "The values leave out spin–orbit coupling.", "The remaining notes are on the crystal's structure and ground state.", "The gap in r²SCAN is typically 20 to 30% too narrow, by our tests."], "structure": {"cell": {"a": 7.06, "b": 9.103, "c": 10.538, "beta": 122.09}, "sites": [["Hg", "4e", 0.0415, 0.131, 0.0524], ["Hg", "4e", 0.2292, 0.0089, 0.4867], ["Hg", "4e", 0.3422, 0.1383, 0.845], ["As", "4e", 0.2985, 0.7405, 0.2907], ["O", "4e", 0.0469, 0.6781, 0.2468], ["O", "4e", 0.1433, 0.1372, 0.6157], ["O", "4e", 0.3299, 0.7313, 0.1433], ["O", "4e", 0.3454, 0.5824, 0.8553], ["O", "4e", 0.4894, 0.1315, 0.0749]], "relaxed_in": "r²SCAN", "starting_structure": "a calculated one from the Materials Project"}, "values": {"mean_charges_e": {"Hg": 0.94, "As": 2.77, "O": -1.12}, "charges_of_unlike_sites_e": {"Hg1": 0.64, "Hg2": 1.12, "Hg3": 1.07, "O1": -1.19, "O2": -0.95, "O3": -1.18, "O4": -1.14, "O5": -1.13}, "mean_basin_volumes_Å3": {"Hg": 21.8, "As": 7.7, "O": 14.0}}, "ground_state": {"method": "r²SCAN", "program": "our DFT code", "energy_above_hull_meV_per_atom": 0, "magnetic_order": "none"}, "run_times": {"this_property": ["Our DFT code, r²SCAN single point with Bader charges (36 atoms, 72 k-points): 43 s on 16 vCPUs (Intel Xeon)."]}}